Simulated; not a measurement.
{"subject": "A step of wet etching: the Si–N bond of Si(NH₂)₃–NH₂, attacked in water by HF with H₃PO₄, with 3 further water molecules", "context": "The cluster is a free molecule that stands for one site of silicon nitride, with no lattice to hold it. The etchant is met in hot phosphoric acid with a fluoride. Clusters and etchants are crossed systematically, so this needn't be a workable etch, and one step's rate isn't a film's etch rate.", "cluster_smiles": "N[Si:1](N)(N)[NH2:2]", "etchant_smiles": "[FH:3].OP(O)(O)=O", "numbered_atoms": "1 is the centre, 2 leaves it, and 3 or an atom like it attacks. Protons on N, O, S and halogens are free to move, so the names are of the starting forms.", "total_charge": 0, "method": {"search": "A learned potential (OrbMol-v2), with a correction for the solvent that we fitted to DFT, searched at random for the complexes, intermediates and saddles, with protons passing directly or by way of the other molecules. It kept only paths on which the named etchant breaks the named bond, though a water may bind the centre too, and which leave the cluster's other bonds whole. So an attack by another of the molecules, on another bond or on a capping group may be faster. Most of that search ran on a quicker network that we taught to copy the potential, which then refined the lowest. All structures are closed shells, so no path by way of radicals, or of the solid's own electrons and holes, was searched.", "structures_and_vibrations": "B3LYP-D4 in PySCF, in a C-PCM continuum of water with SMD's radii (but at least 2 Å for metals), then converged the lowest candidates, followed each saddle downhill to both its ends by relaxations in short steps, and gave the vibrations, by differences of its forces. Its basis is def2-SVP on H to F, and def2-TZVP on heavier atoms without the main groups' f functions, with diffuse functions on N, chalcogens and halogens. Every structure, vibration and energy here is from DFT or beyond. ", "energies": "Final energies are single points by PySCF, in the def2-TZVPD basis with density fitting, in SMD's continuum of water at 25 °C, with SMD18's radii for Br and I and at least 2 Å for each metal. Elements past Kr have def2's scalar-relativistic core potentials, and there is no other relativity, no spin–orbit coupling and no counterpoise correction. The second continuum is C-PCM, with 1.2 times the van der Waals radii (1.32 Å for H, and at least 2.4 Å for metals) and no surface tensions. The values in a vacuum are on the same structures. There most ions with two or more negative charges don't bind their last electrons, which only the basis holds in. CCSD(T) is a composite estimate of its basis limit in a vacuum, with ωB97M-V's solvation energy added: Hartree–Fock in quadruple zeta, MP2's correlation extrapolated from triple and quadruple zeta (both by PySCF), and Psi4's DLPNO-CCSD(T) less its local MP2 in triple zeta, with its normal cut-offs, but for a tight one on pairs and looser ones on triples. The bases are jun-cc-pV(n+d)Z for H, B to F and Al to Cl, cc-pwCVnZ for the d block, and aug-cc-pwCVnZ less its highest diffuse shell for the heavier p block, with core potentials from Cu on. The d block's outer cores and the heavier p block's d shells are correlated, and other cores are frozen. On 14 small reactions of ours, the local approximation was 0.014 eV (0.6% of their mean size) from canonical CCSD(T) on average, and at most 0.04 eV (3%), and bound every complex a little too weakly.", "charges_and_bond_orders": "Charges, Wiberg's bond orders (both in intrinsic atomic orbitals) and frontier levels are ωB97M-V's in SMD. Atoms are numbered by their lines in that point's own structure, and angles are in degrees.", "free_energies": "A free energy adds to each method's energy the zero-point and thermal terms of a rigid rotor and harmonic oscillator, with Grimme's free-rotor entropy for soft modes, at 1 mol/L. Each state is the lowest arrangement that was found for it, with no symmetry number or entropy of conformers, so values are for one bond. Changes of conformer and of hydrogen bonds, the moves of protons away from an intermediate's centre or within the reactants' and products' complexes, and a metal's uptake of water are all taken to be fast.", "barriers_and_rates": "The barrier is the largest rise in free energy along the path, from the separate reactants, their complex, or any intermediate that is reached before that rise's top. B3LYP-D4, with estimated thermal terms, judges which minima off the path are so reached. But where such a minimum seemed deep enough to raise the barrier, and its way in lay within about 30 kJ/mol of that top, ωB97M-V at 25 °C settles it for all methods. Every method's barrier is along the path that is lowest by ωB97M-V, which needn't be its own lowest. Rates are Eyring's, with no tunnelling or recrossing. The continuum is that of pure water at 25 °C at every temperature, which is a rough stand-in for a hot or concentrated bath, and its own entropy is counted in the energy. Bringing molecules together costs a gas's entropy here, so a barrier from the separate reactants probably grows too fast with temperature, by roughly 15 kJ/mol in 100 K, and these rates give no reliable activation energy. One sort of minimum off the path doesn't count towards the barrier: one with another of the molecules on its centre, if breaking the named bond from there was found to be clearly easier than returning to the path."}, "known_errors": "These calculations missed their check against measurements, in every method. On 31 measured rates of molecules in water, ωB97M-V's barriers are 13 kJ/mol (17%) off on average, which is over a hundredfold in rate. It orders 49 of 53 clearly different pairs of molecules' rates rightly, but its differences are about as far off as the measured ones are large. Against 19 etch rates of Si, Ge and their compounds, each taken as one site's barrier, it's 27 kJ/mol (30%) off, and orders only 16 of 21 clear pairs rightly, so it doesn't predict selectivities. Its 22 activation energies are 30 kJ/mol (51%) too low on average. No molecule tested an oxidation, fluoride's attack on Si, or any bond of Si or Ge but Si–O, and nothing tested HfO₂, ZrO₂, a low-k film or any III–V compound but AlN. For Si–N bonds, ωB97M-V's barriers are 38 kJ/mol (40%) too low on average against six etch rates of silicon nitride, and they wrongly make it faster than silica in dilute HF. In our own tests, three new searches in place of the one, with an earlier and less thorough way of following them up, moved 102 barriers by 4 kJ/mol (6%) on average, 13 of them by over 10, and by at most 26. Converging and vibrating the structures again in a triple-zeta basis on every atom moved 21 smaller cases' barriers by 1.2 kJ/mol (1.4%) on average, and by at most 4. The forces leave out the grid's response. Adding it, on a finer grid, moved 34 structures' free energies by 0.3 kJ/mol on average (0.4% of a typical barrier), and by at most 3.", "separate_reactants": {"about": "The zero of every level is the cluster alone at 1 mol/L, and the etchant together with its waters at 1 mol/L, each in the continuum. That leaves out the coming together of HF and H₃PO₄ from a dilute bath, whose free energy is +3 kJ/mol by ωB97M-V at 1 mol/L, from three waters round each.", "cluster": {"centre": "Si2", "centre's_charge": 1.73, "centre's_neighbours": [{"atoms": "Si2–N5", "group": "NH₂, which leaves", "length_ang": 1.724, "bond_order": 0.8, "charge": -1.06, "hydrogen_bonds_accepted": 0}, {"atoms": "Si2–N1", "group": "NH₂", "length_ang": 1.724, "bond_order": 0.8, "charge": -1.06, "hydrogen_bonds_accepted": 0, "angle_from_the_leaving_atom": 103}, {"atoms": "Si2–N3", "group": "NH₂", "length_ang": 1.724, "bond_order": 0.8, "charge": -1.06, "hydrogen_bonds_accepted": 0, "angle_from_the_leaving_atom": 103}, {"atoms": "Si2–N4", "group": "NH₂", "length_ang": 1.724, "bond_order": 0.8, "charge": -1.06, "hydrogen_bonds_accepted": 0, "angle_from_the_leaving_atom": 123}], "highest_filled_eV": -9.204, "lowest_empty_eV": 0.841}, "etchant_with_its_waters": {"molecules": "H₃PO₄ + HF + 3 H₂O", "highest_filled_eV": -11.449}}, "mechanism": "associative: the centre takes a new group, and the bond breaks afterwards", "lowest_path_found": [{"point": "the reactants' complex", "molecules": "SiH₉N₄⁺ + H₂PO₄⁻ + HF + 3 H₂O", "free_energy_at_25_C_kJ_per_mol": {"ωB97M-V": -31.8, "PBE0-D3(BJ)": -46.0, "r²SCAN-D4": -43.4, "LC-ωPBE-D3(BJ)": -42.0, "ωB97M-V in C-PCM": -25.9}, "energy_without_thermal_terms_by_ωB97M-V_kJ_per_mol": -88.1, "centre": "Si2", "centre's_charge": 1.78, "centre's_neighbours": [{"atoms": "Si2–N5", "group": "NH₂, which leaves", "length_ang": 1.683, "bond_order": 0.9, "charge": -1.04, "hydrogen_bonds_accepted": 0}, {"atoms": "Si2–N1", "group": "NH₂", "length_ang": 1.693, "bond_order": 0.88, "charge": -1.04, "hydrogen_bonds_accepted": 0, "angle_from_the_leaving_atom": 110}, {"atoms": "Si2–N3", "group": "NH₃", "length_ang": 1.827, "bond_order": 0.56, "charge": -0.81, "hydrogen_bonds_accepted": 0, "angle_from_the_leaving_atom": 115}, {"atoms": "Si2–N4", "group": "NH₂", "length_ang": 1.734, "bond_order": 0.76, "charge": -1.0, "hydrogen_bonds_accepted": 1, "angle_from_the_leaving_atom": 106}], "imaginary_modes_counted_as_real_per_cm": ["16i"]}, {"point": "saddle 1", "what": "Between the two ends of its descents, Si2–F6 forms.", "unstable_mode_per_cm": "142i", "that_mode_mostly_changes": ["Si2–F6"], "free_energy_at_25_C_kJ_per_mol": {"ωB97M-V": -8.5, "PBE0-D3(BJ)": -12.1, "r²SCAN-D4": -16.7, "LC-ωPBE-D3(BJ)": -13.1, "ωB97M-V in C-PCM": 12.5}, "energy_without_thermal_terms_by_ωB97M-V_kJ_per_mol": -87.3, "centre": "Si2", "centre's_charge": 1.79, "centre's_neighbours": [{"atoms": "Si2–N5", "group": "NH₃, which leaves", "length_ang": 1.833, "bond_order": 0.56, "charge": -0.8, "hydrogen_bonds_accepted": 0}, {"atoms": "Si2–N1", "group": "NH₂", "length_ang": 1.674, "bond_order": 0.94, "charge": -1.02, "hydrogen_bonds_accepted": 0, "angle_from_the_leaving_atom": 114}, {"atoms": "Si2–N3", "group": "NH₂", "length_ang": 1.703, "bond_order": 0.85, "charge": -1.05, "hydrogen_bonds_accepted": 0, "angle_from_the_leaving_atom": 106}, {"atoms": "Si2–N4", "group": "NH₃", "length_ang": 1.814, "bond_order": 0.61, "charge": -0.8, "hydrogen_bonds_accepted": 0, "angle_from_the_leaving_atom": 107}, {"atoms": "Si2–F6", "group": "F", "length_ang": 2.398, "bond_order": 0.14, "charge": -0.67, "hydrogen_bonds_accepted": 2, "angle_from_the_leaving_atom": 73}]}, {"point": "intermediate 1", "what": "an adduct", "molecules": "SiH₁₀N₄F⁺ + H₂PO₄⁻ + 3 H₂O", "energy_without_thermal_terms_by_ωB97M-V_kJ_per_mol": -173.2, "note": "It's the same molecule as intermediate 4, but for its conformer and any protons away from the centre, with a like group named as the one that leaves. So no saddle need be crossed between them.", "centre": "Si2", "centre's_charge": 1.79, "centre's_neighbours": [{"atoms": "Si2–N5", "group": "NH₃, which leaves", "length_ang": 1.952, "bond_order": 0.46, "charge": -0.79, "hydrogen_bonds_accepted": 0}, {"atoms": "Si2–N1", "group": "NH₂", "length_ang": 1.743, "bond_order": 0.76, "charge": -1.0, "hydrogen_bonds_accepted": 1, "angle_from_the_leaving_atom": 90}, {"atoms": "Si2–N3", "group": "NH₂", "length_ang": 1.702, "bond_order": 0.87, "charge": -1.03, "hydrogen_bonds_accepted": 0, "angle_from_the_leaving_atom": 91}, {"atoms": "Si2–N4", "group": "NH₃", "length_ang": 1.86, "bond_order": 0.54, "charge": -0.8, "hydrogen_bonds_accepted": 0, "angle_from_the_leaving_atom": 87}, {"atoms": "Si2–F6", "group": "F", "length_ang": 1.726, "bond_order": 0.47, "charge": -0.62, "hydrogen_bonds_accepted": 1, "angle_from_the_leaving_atom": 176}]}, {"point": "saddle 2", "what": "Between the two ends of its descents, H26 moves from O10 to N3.", "unstable_mode_per_cm": "981i", "that_mode_mostly_changes": ["N3–H26", "O10–H26"], "free_energy_at_25_C_kJ_per_mol": {"ωB97M-V": -86.0, "PBE0-D3(BJ)": -95.7, "r²SCAN-D4": -103.0, "LC-ωPBE-D3(BJ)": -95.7, "ωB97M-V in C-PCM": -69.5}, "energy_without_thermal_terms_by_ωB97M-V_kJ_per_mol": -165.0, "note": "By ωB97M-V, with the thermal terms, it lies under a neighbouring minimum, and so is no barrier from that side.", "centre": "Si2", "centre's_charge": 1.81, "centre's_neighbours": [{"atoms": "Si2–N5", "group": "NH₃, which leaves", "length_ang": 1.972, "bond_order": 0.45, "charge": -0.78, "hydrogen_bonds_accepted": 0}, {"atoms": "Si2–N1", "group": "NH₃", "length_ang": 1.862, "bond_order": 0.54, "charge": -0.79, "hydrogen_bonds_accepted": 0, "angle_from_the_leaving_atom": 86}, {"atoms": "Si2–N3", "group": "NH₂", "length_ang": 1.782, "bond_order": 0.66, "charge": -0.91, "hydrogen_bonds_accepted": 1, "angle_from_the_leaving_atom": 89}, {"atoms": "Si2–N4", "group": "NH₂", "length_ang": 1.693, "bond_order": 0.91, "charge": -1.02, "hydrogen_bonds_accepted": 0, "angle_from_the_leaving_atom": 90}, {"atoms": "Si2–F6", "group": "F", "length_ang": 1.689, "bond_order": 0.51, "charge": -0.64, "hydrogen_bonds_accepted": 0, "angle_from_the_leaving_atom": 175}], "other_changing_bonds": [{"atoms": "N3–H26", "length_ang": 1.295, "bond_order": 0.42}, {"atoms": "O10–H26", "length_ang": 1.217, "bond_order": 0.42}]}, {"point": "intermediate 2", "what": "an adduct", "molecules": "SiH₁₁N₄F²⁺ + HPO₄²⁻ + 3 H₂O", "free_energy_at_25_C_kJ_per_mol": {"ωB97M-V": -81.9, "PBE0-D3(BJ)": -90.4, "r²SCAN-D4": -95.8, "LC-ωPBE-D3(BJ)": -91.8, "ωB97M-V in C-PCM": -61.7}, "energy_without_thermal_terms_by_ωB97M-V_kJ_per_mol": -173.9, "centre": "Si2", "centre's_charge": 1.82, "centre's_neighbours": [{"atoms": "Si2–N5", "group": "NH₃, which leaves", "length_ang": 1.954, "bond_order": 0.47, "charge": -0.79, "hydrogen_bonds_accepted": 0}, {"atoms": "Si2–N1", "group": "NH₃", "length_ang": 1.851, "bond_order": 0.56, "charge": -0.8, "hydrogen_bonds_accepted": 0, "angle_from_the_leaving_atom": 86}, {"atoms": "Si2–N3", "group": "NH₃", "length_ang": 1.832, "bond_order": 0.58, "charge": -0.81, "hydrogen_bonds_accepted": 0, "angle_from_the_leaving_atom": 89}, {"atoms": "Si2–N4", "group": "NH₂", "length_ang": 1.686, "bond_order": 0.94, "charge": -1.01, "hydrogen_bonds_accepted": 0, "angle_from_the_leaving_atom": 91}, {"atoms": "Si2–F6", "group": "F", "length_ang": 1.682, "bond_order": 0.52, "charge": -0.64, "hydrogen_bonds_accepted": 0, "angle_from_the_leaving_atom": 175}]}, {"point": "saddle 3", "what": "Between the two ends of its descents, Si2–O14 forms and H28 moves from O14 to O11.", "unstable_mode_per_cm": "102i", "that_mode_mostly_changes": ["Si2–O14"], "free_energy_at_25_C_kJ_per_mol": {"ωB97M-V": -62.2, "PBE0-D3(BJ)": -63.8, "r²SCAN-D4": -72.5, "LC-ωPBE-D3(BJ)": -68.7, "ωB97M-V in C-PCM": -39.8}, "energy_without_thermal_terms_by_ωB97M-V_kJ_per_mol": -150.9, "centre": "Si2", "centre's_charge": 1.82, "centre's_neighbours": [{"atoms": "Si2–N5", "group": "NH₃, which leaves", "length_ang": 1.889, "bond_order": 0.53, "charge": -0.79, "hydrogen_bonds_accepted": 0}, {"atoms": "Si2–N1", "group": "NH₃", "length_ang": 1.894, "bond_order": 0.52, "charge": -0.77, "hydrogen_bonds_accepted": 0, "angle_from_the_leaving_atom": 88}, {"atoms": "Si2–N3", "group": "NH₃", "length_ang": 1.889, "bond_order": 0.54, "charge": -0.77, "hydrogen_bonds_accepted": 0, "angle_from_the_leaving_atom": 87}, {"atoms": "Si2–N4", "group": "NH₂", "length_ang": 1.691, "bond_order": 0.86, "charge": -1.05, "hydrogen_bonds_accepted": 0, "angle_from_the_leaving_atom": 97}, {"atoms": "Si2–F6", "group": "F", "length_ang": 1.665, "bond_order": 0.55, "charge": -0.62, "hydrogen_bonds_accepted": 0, "angle_from_the_leaving_atom": 163}, {"atoms": "Si2–O14", "group": "OH₂", "length_ang": 2.883, "bond_order": 0.07, "charge": -0.82, "hydrogen_bonds_accepted": 0, "angle_from_the_leaving_atom": 81}], "other_imaginary_modes_counted_as_real_per_cm": ["10i"]}, {"point": "intermediate 3", "what": "an adduct", "molecules": "SiH₁₂N₄OF⁺ + H₂PO₄⁻ + 2 H₂O", "free_energy_at_25_C_kJ_per_mol": {"ωB97M-V": -135.2, "PBE0-D3(BJ)": -139.3, "r²SCAN-D4": -149.5, "LC-ωPBE-D3(BJ)": -145.8, "ωB97M-V in C-PCM": -116.8}, "energy_without_thermal_terms_by_ωB97M-V_kJ_per_mol": -231.5, "centre": "Si2", "centre's_charge": 1.78, "centre's_neighbours": [{"atoms": "Si2–N5", "group": "NH₃, which leaves", "length_ang": 1.996, "bond_order": 0.44, "charge": -0.76, "hydrogen_bonds_accepted": 0}, {"atoms": "Si2–N1", "group": "NH₃", "length_ang": 1.94, "bond_order": 0.48, "charge": -0.76, "hydrogen_bonds_accepted": 0, "angle_from_the_leaving_atom": 86}, {"atoms": "Si2–N3", "group": "NH₂", "length_ang": 1.812, "bond_order": 0.64, "charge": -0.98, "hydrogen_bonds_accepted": 1, "angle_from_the_leaving_atom": 91}, {"atoms": "Si2–N4", "group": "NH₃", "length_ang": 1.975, "bond_order": 0.44, "charge": -0.76, "hydrogen_bonds_accepted": 0, "angle_from_the_leaving_atom": 87}, {"atoms": "Si2–F6", "group": "F", "length_ang": 1.71, "bond_order": 0.5, "charge": -0.65, "hydrogen_bonds_accepted": 0, "angle_from_the_leaving_atom": 85}, {"atoms": "Si2–O14", "group": "OH", "length_ang": 1.715, "bond_order": 0.62, "charge": -0.9, "hydrogen_bonds_accepted": 1, "angle_from_the_leaving_atom": 178}]}, {"point": "saddle 4", "what": "Between the two ends of its descents, Si2–N5 breaks.", "unstable_mode_per_cm": "104i", "that_mode_mostly_changes": ["Si2–N5"], "free_energy_at_25_C_kJ_per_mol": {"ωB97M-V": -106.9, "PBE0-D3(BJ)": -106.4, "r²SCAN-D4": -117.5, "LC-ωPBE-D3(BJ)": -109.5, "ωB97M-V in C-PCM": -92.7}, "energy_without_thermal_terms_by_ωB97M-V_kJ_per_mol": -193.2, "centre": "Si2", "centre's_charge": 1.84, "centre's_neighbours": [{"atoms": "Si2–N5", "group": "NH₃, which leaves", "length_ang": 2.941, "bond_order": 0.09, "charge": -0.85, "hydrogen_bonds_accepted": 0}, {"atoms": "Si2–N1", "group": "NH₃", "length_ang": 1.915, "bond_order": 0.49, "charge": -0.77, "hydrogen_bonds_accepted": 0, "angle_from_the_leaving_atom": 82}, {"atoms": "Si2–N3", "group": "NH₂", "length_ang": 1.754, "bond_order": 0.75, "charge": -0.99, "hydrogen_bonds_accepted": 1, "angle_from_the_leaving_atom": 76}, {"atoms": "Si2–N4", "group": "NH₃", "length_ang": 1.947, "bond_order": 0.46, "charge": -0.76, "hydrogen_bonds_accepted": 0, "angle_from_the_leaving_atom": 89}, {"atoms": "Si2–F6", "group": "F", "length_ang": 1.653, "bond_order": 0.57, "charge": -0.6, "hydrogen_bonds_accepted": 0, "angle_from_the_leaving_atom": 69}, {"atoms": "Si2–O14", "group": "OH", "length_ang": 1.664, "bond_order": 0.7, "charge": -0.91, "hydrogen_bonds_accepted": 1, "angle_from_the_leaving_atom": 174}]}, {"point": "the products' complex", "molecules": "SiH₉N₃OF⁺ + HPO₄²⁻ + NH₄⁺ + 2 H₂O", "free_energy_at_25_C_kJ_per_mol": {"ωB97M-V": -160.8, "PBE0-D3(BJ)": -163.5, "r²SCAN-D4": -176.3, "LC-ωPBE-D3(BJ)": -167.4, "ωB97M-V in C-PCM": -141.4}, "energy_without_thermal_terms_by_ωB97M-V_kJ_per_mol": -250.7, "centre": "Si2", "centre's_charge": 1.83, "centre's_neighbours": [{"atoms": "Si2–N5", "group": "NH₄, which leaves", "length_ang": 3.843, "bond_order": 0, "charge": -0.61, "hydrogen_bonds_accepted": 0}, {"atoms": "Si2–N1", "group": "NH₃", "length_ang": 1.932, "bond_order": 0.48, "charge": -0.77, "hydrogen_bonds_accepted": 0}, {"atoms": "Si2–N3", "group": "NH₂", "length_ang": 1.699, "bond_order": 0.86, "charge": -1.05, "hydrogen_bonds_accepted": 0}, {"atoms": "Si2–N4", "group": "NH₃", "length_ang": 1.959, "bond_order": 0.45, "charge": -0.76, "hydrogen_bonds_accepted": 0}, {"atoms": "Si2–F6", "group": "F", "length_ang": 1.649, "bond_order": 0.57, "charge": -0.61, "hydrogen_bonds_accepted": 0}, {"atoms": "Si2–O12", "group": "OH", "length_ang": 1.651, "bond_order": 0.73, "charge": -0.94, "hydrogen_bonds_accepted": 1}]}], "barrier": {"at_25_C_kJ_per_mol": {"ωB97M-V": 40.2, "PBE0-D3(BJ)": 43.7, "r²SCAN-D4": 38.8, "LC-ωPBE-D3(BJ)": 41.5, "ωB97M-V in C-PCM": 41.3}, "range_over_the_methods_kJ_per_mol": 4.9, "that_range_as_percent_of_ωB97M-V's_barrier": 12, "by_ωB97M-V_it_runs": "from intermediate 4, a side well that is reached more easily than that top, to saddle 3", "its_parts_by_ωB97M-V_kJ_per_mol": {"energy_in_a_vacuum": 41.5, "the_continuum": -0.8, "zero_point_energy": -0.3, "thermal_enthalpy": -1.1, "minus_T_times_entropy": 0.9}, "the_same_rise_by_the_structures'_B3LYP-D4_kJ_per_mol": 38.1}, "rates": [{"celsius": 25, "barrier_by_ωB97M-V_kJ_per_mol": 40.2, "log10_of_the_rate_per_second_with_1_mol_per_L_of_etchant_with_its_parts_together": {"ωB97M-V": 5.8, "PBE0-D3(BJ)": 5.1, "r²SCAN-D4": 6.0, "LC-ωPBE-D3(BJ)": 5.5, "ωB97M-V in C-PCM": 5.6}}, {"celsius": 80, "barrier_by_ωB97M-V_kJ_per_mol": 40.3, "log10_of_the_rate_per_second_with_1_mol_per_L_of_etchant_with_its_parts_together": {"ωB97M-V": 6.9, "PBE0-D3(BJ)": 6.4, "r²SCAN-D4": 7.1, "LC-ωPBE-D3(BJ)": 6.7, "ωB97M-V in C-PCM": 6.7}}, {"celsius": 160, "barrier_by_ωB97M-V_kJ_per_mol": 40.6, "log10_of_the_rate_per_second_with_1_mol_per_L_of_etchant_with_its_parts_together": {"ωB97M-V": 8.1, "PBE0-D3(BJ)": 7.6, "r²SCAN-D4": 8.2, "LC-ωPBE-D3(BJ)": 7.9, "ωB97M-V in C-PCM": 7.9}}], "another_path": {"mechanism": "associative: the centre takes a new group, and the bond breaks afterwards", "points": ["the reactants' complex", "saddle 1", "intermediate 1", {"point": "held point 1", "what": "No clearly lower saddle was found for this part, in which Si2–N5 breaks. So B3LYP-D4 held that bond at a series of lengths, and relaxed each structure from its neighbour, starting from an arrangement that the learned potential had searched for. This is that scan's highest point.", "scan's_lengths_ang": [1.99, 2.13, 2.29, 2.45, 2.62, 2.78], "scan's_B3LYP-D4_energies_above_a_minimum_with_the_bond_whole_kJ_per_mol": [23.3, 24.3, 30.2, 35.3, 36.8, 36.9], "free_energy_at_25_C_kJ_per_mol": {"ωB97M-V": -54.3, "PBE0-D3(BJ)": -58.4, "r²SCAN-D4": -62.7, "LC-ωPBE-D3(BJ)": -54.1, "ωB97M-V in C-PCM": -41.3}, "energy_without_thermal_terms_by_ωB97M-V_kJ_per_mol": -130.8, "centre": "Si2", "centre's_charge": 1.87, "centre's_neighbours": [{"atoms": "Si2–N5", "group": "NH₃, which leaves", "length_ang": 2.781, "bond_order": 0.12, "charge": -0.85, "hydrogen_bonds_accepted": 0}, {"atoms": "Si2–N1", "group": "NH₂", "length_ang": 1.713, "bond_order": 0.82, "charge": -1.02, "hydrogen_bonds_accepted": 1, "angle_from_the_leaving_atom": 174}, {"atoms": "Si2–N3", "group": "NH₂", "length_ang": 1.702, "bond_order": 0.84, "charge": -1.0, "hydrogen_bonds_accepted": 1, "angle_from_the_leaving_atom": 75}, {"atoms": "Si2–N4", "group": "NH₃", "length_ang": 1.802, "bond_order": 0.61, "charge": -0.81, "hydrogen_bonds_accepted": 0, "angle_from_the_leaving_atom": 75}, {"atoms": "Si2–F6", "group": "F", "length_ang": 1.611, "bond_order": 0.64, "charge": -0.57, "hydrogen_bonds_accepted": 0, "angle_from_the_leaving_atom": 75}]}, "the products' complex"], "barrier_at_25_C_kJ_per_mol": {"ωB97M-V": 40.2, "PBE0-D3(BJ)": 40.1, "r²SCAN-D4": 37.7, "LC-ωPBE-D3(BJ)": 46.6, "ωB97M-V in C-PCM": 38.4}}, "a_third_path": {"mechanism": "associative: the centre takes a new group, and the bond breaks afterwards", "points": ["the reactants' complex", {"point": "saddle 5", "what": "Between the two ends of its descents, Si2–F6 forms.", "unstable_mode_per_cm": "151i", "that_mode_mostly_changes": ["Si2–F6"], "free_energy_at_25_C_kJ_per_mol": {"ωB97M-V": -6.3, "PBE0-D3(BJ)": -11.0, "r²SCAN-D4": -16.0, "LC-ωPBE-D3(BJ)": -12.6, "ωB97M-V in C-PCM": 9.4}, "energy_without_thermal_terms_by_ωB97M-V_kJ_per_mol": -76.5, "centre": "Si2", "centre's_charge": 1.79, "centre's_neighbours": [{"atoms": "Si2–N5", "group": "NH₂, which leaves", "length_ang": 1.703, "bond_order": 0.85, "charge": -1.05, "hydrogen_bonds_accepted": 0}, {"atoms": "Si2–N1", "group": "NH₃", "length_ang": 1.821, "bond_order": 0.59, "charge": -0.79, "hydrogen_bonds_accepted": 0, "angle_from_the_leaving_atom": 100}, {"atoms": "Si2–N3", "group": "NH₃", "length_ang": 1.817, "bond_order": 0.59, "charge": -0.8, "hydrogen_bonds_accepted": 0, "angle_from_the_leaving_atom": 100}, {"atoms": "Si2–N4", "group": "NH₂", "length_ang": 1.675, "bond_order": 0.92, "charge": -1.03, "hydrogen_bonds_accepted": 0, "angle_from_the_leaving_atom": 113}, {"atoms": "Si2–F6", "group": "F", "length_ang": 2.43, "bond_order": 0.13, "charge": -0.69, "hydrogen_bonds_accepted": 2, "angle_from_the_leaving_atom": 167}]}, {"point": "intermediate 4", "what": "an adduct", "molecules": "SiH₁₀N₄F⁺ + H₂PO₄⁻ + 3 H₂O", "free_energy_at_25_C_kJ_per_mol": {"ωB97M-V": -102.4, "PBE0-D3(BJ)": -107.5, "r²SCAN-D4": -111.3, "LC-ωPBE-D3(BJ)": -110.2, "ωB97M-V in C-PCM": -81.1}, "energy_without_thermal_terms_by_ωB97M-V_kJ_per_mol": -191.6, "note": "It's the same molecule as intermediate 1, but for its conformer and any protons away from the centre, with a like group named as the one that leaves. So no saddle need be crossed between them.", "centre": "Si2", "centre's_charge": 1.8, "centre's_neighbours": [{"atoms": "Si2–N5", "group": "NH₂, which leaves", "length_ang": 1.739, "bond_order": 0.78, "charge": -1.01, "hydrogen_bonds_accepted": 1}, {"atoms": "Si2–N1", "group": "NH₃", "length_ang": 1.948, "bond_order": 0.47, "charge": -0.77, "hydrogen_bonds_accepted": 0, "angle_from_the_leaving_atom": 90}, {"atoms": "Si2–N3", "group": "NH₂", "length_ang": 1.739, "bond_order": 0.77, "charge": -1.0, "hydrogen_bonds_accepted": 1, "angle_from_the_leaving_atom": 124}, {"atoms": "Si2–N4", "group": "NH₃", "length_ang": 1.923, "bond_order": 0.49, "charge": -0.78, "hydrogen_bonds_accepted": 0, "angle_from_the_leaving_atom": 90}, {"atoms": "Si2–F6", "group": "F", "length_ang": 1.641, "bond_order": 0.59, "charge": -0.6, "hydrogen_bonds_accepted": 0, "angle_from_the_leaving_atom": 118}]}, "intermediate 1", "held point 1", "the products' complex"], "barrier_at_25_C_kJ_per_mol": {"ωB97M-V": 48.1, "PBE0-D3(BJ)": 49.1, "r²SCAN-D4": 48.6, "LC-ωPBE-D3(BJ)": 56.1, "ωB97M-V in C-PCM": 39.8}}, "other_minima": [{"point": "intermediate 5", "what": "an adduct", "molecules": "SiH₁₂PN₄O₄F + 3 H₂O", "free_energy_at_25_C_kJ_per_mol": {"ωB97M-V": -170.2, "PBE0-D3(BJ)": -173.4, "r²SCAN-D4": -181.8, "LC-ωPBE-D3(BJ)": -183.9, "ωB97M-V in C-PCM": -142.6}, "energy_without_thermal_terms_by_ωB97M-V_kJ_per_mol": -275.0, "centre": "Si2", "centre's_charge": 1.79, "centre's_neighbours": [{"atoms": "Si2–N5", "group": "NH₃, which leaves", "length_ang": 1.921, "bond_order": 0.5, "charge": -0.77, "hydrogen_bonds_accepted": 0}, {"atoms": "Si2–N1", "group": "NH₃", "length_ang": 1.928, "bond_order": 0.49, "charge": -0.77, "hydrogen_bonds_accepted": 0, "angle_from_the_leaving_atom": 89}, {"atoms": "Si2–N3", "group": "NH₃", "length_ang": 1.936, "bond_order": 0.49, "charge": -0.76, "hydrogen_bonds_accepted": 0, "angle_from_the_leaving_atom": 177}, {"atoms": "Si2–N4", "group": "NH₃", "length_ang": 1.925, "bond_order": 0.5, "charge": -0.77, "hydrogen_bonds_accepted": 0, "angle_from_the_leaving_atom": 90}, {"atoms": "Si2–F6", "group": "F", "length_ang": 1.694, "bond_order": 0.51, "charge": -0.64, "hydrogen_bonds_accepted": 0, "angle_from_the_leaving_atom": 89}, {"atoms": "Si2–O7", "group": "O(P)", "length_ang": 1.692, "bond_order": 0.61, "charge": -1.03, "hydrogen_bonds_accepted": 0, "angle_from_the_leaving_atom": 94}]}], "ways_into_side_wells": [{"from": "intermediate 2", "to": "an adduct", "point": "saddle 6", "what": "Between the two ends of its descents, Si2–O11 forms.", "unstable_mode_per_cm": "97i", "that_mode_mostly_changes": ["Si2–O11"], "free_energy_at_25_C_kJ_per_mol": {"ωB97M-V": -67.7, "PBE0-D3(BJ)": -69.1, "r²SCAN-D4": -75.3, "LC-ωPBE-D3(BJ)": -74.7, "ωB97M-V in C-PCM": -45.5}, "energy_without_thermal_terms_by_ωB97M-V_kJ_per_mol": -155.2, "centre": "Si2", "centre's_charge": 1.82, "centre's_neighbours": [{"atoms": "Si2–N5", "group": "NH₃, which leaves", "length_ang": 1.892, "bond_order": 0.52, "charge": -0.77, "hydrogen_bonds_accepted": 0}, {"atoms": "Si2–N1", "group": "NH₃", "length_ang": 1.895, "bond_order": 0.52, "charge": -0.79, "hydrogen_bonds_accepted": 0, "angle_from_the_leaving_atom": 88}, {"atoms": "Si2–N3", "group": "NH₂", "length_ang": 1.694, "bond_order": 0.85, "charge": -1.05, "hydrogen_bonds_accepted": 0, "angle_from_the_leaving_atom": 110}, {"atoms": "Si2–N4", "group": "NH₃", "length_ang": 1.879, "bond_order": 0.53, "charge": -0.78, "hydrogen_bonds_accepted": 0, "angle_from_the_leaving_atom": 141}, {"atoms": "Si2–F6", "group": "F", "length_ang": 1.668, "bond_order": 0.55, "charge": -0.62, "hydrogen_bonds_accepted": 0, "angle_from_the_leaving_atom": 86}, {"atoms": "Si2–O11", "group": "O(P)", "length_ang": 2.706, "bond_order": 0.1, "charge": -1.11, "hydrogen_bonds_accepted": 0, "angle_from_the_leaving_atom": 69}]}, {"from": "an adduct", "to": "an adduct", "point": "saddle 7", "what": "Between the two ends of its descents, Si2–F6 breaks.", "unstable_mode_per_cm": "144i", "that_mode_mostly_changes": ["Si2–F6"], "free_energy_at_25_C_kJ_per_mol": {"ωB97M-V": -58.2, "PBE0-D3(BJ)": -56.9, "r²SCAN-D4": -64.0, "LC-ωPBE-D3(BJ)": -67.4, "ωB97M-V in C-PCM": -36.8}, "energy_without_thermal_terms_by_ωB97M-V_kJ_per_mol": -149.1, "centre": "Si2", "centre's_charge": 1.75, "centre's_neighbours": [{"atoms": "Si2–N5", "group": "NH₃, which leaves", "length_ang": 1.909, "bond_order": 0.52, "charge": -0.76, "hydrogen_bonds_accepted": 0}, {"atoms": "Si2–N1", "group": "NH₃", "length_ang": 1.909, "bond_order": 0.52, "charge": -0.76, "hydrogen_bonds_accepted": 0, "angle_from_the_leaving_atom": 167}, {"atoms": "Si2–N3", "group": "NH₃", "length_ang": 1.903, "bond_order": 0.51, "charge": -0.77, "hydrogen_bonds_accepted": 0, "angle_from_the_leaving_atom": 87}, {"atoms": "Si2–N4", "group": "NH₂", "length_ang": 1.716, "bond_order": 0.81, "charge": -1.06, "hydrogen_bonds_accepted": 0, "angle_from_the_leaving_atom": 97}, {"atoms": "Si2–F6", "group": "F", "length_ang": 2.529, "bond_order": 0.12, "charge": -0.7, "hydrogen_bonds_accepted": 2, "angle_from_the_leaving_atom": 86}, {"atoms": "Si2–O7", "group": "O(P)", "length_ang": 1.684, "bond_order": 0.64, "charge": -0.99, "hydrogen_bonds_accepted": 0, "angle_from_the_leaving_atom": 88}]}, {"from": "an adduct", "to": "an adduct", "point": "saddle 8", "what": "Between the two ends of its descents, Si2–O14 forms.", "unstable_mode_per_cm": "80i", "that_mode_mostly_changes": ["Si2–O14"], "free_energy_at_25_C_kJ_per_mol": {"ωB97M-V": -48.9, "PBE0-D3(BJ)": -49.1, "r²SCAN-D4": -58.7, "LC-ωPBE-D3(BJ)": -59.8, "ωB97M-V in C-PCM": -23.2}, "energy_without_thermal_terms_by_ωB97M-V_kJ_per_mol": -146.2, "centre": "Si2", "centre's_charge": 1.76, "centre's_neighbours": [{"atoms": "Si2–N5", "group": "NH₃, which leaves", "length_ang": 1.96, "bond_order": 0.47, "charge": -0.77, "hydrogen_bonds_accepted": 0}, {"atoms": "Si2–N1", "group": "NH₂", "length_ang": 1.691, "bond_order": 0.87, "charge": -1.04, "hydrogen_bonds_accepted": 0, "angle_from_the_leaving_atom": 93}, {"atoms": "Si2–N3", "group": "NH₃", "length_ang": 1.896, "bond_order": 0.53, "charge": -0.77, "hydrogen_bonds_accepted": 0, "angle_from_the_leaving_atom": 85}, {"atoms": "Si2–N4", "group": "NH₃", "length_ang": 1.884, "bond_order": 0.54, "charge": -0.78, "hydrogen_bonds_accepted": 0, "angle_from_the_leaving_atom": 85}, {"atoms": "Si2–O7", "group": "O(P)", "length_ang": 1.69, "bond_order": 0.64, "charge": -0.99, "hydrogen_bonds_accepted": 0, "angle_from_the_leaving_atom": 169}, {"atoms": "Si2–O14", "group": "OH₂", "length_ang": 2.913, "bond_order": 0.06, "charge": -0.81, "hydrogen_bonds_accepted": 0, "angle_from_the_leaving_atom": 83}]}, {"from": "an adduct", "to": "an adduct", "point": "saddle 9", "what": "Between the two ends of its descents, H31 moves from O14 to O9 and H32 moves from O10 to F6.", "unstable_mode_per_cm": "784i", "that_mode_mostly_changes": ["O9–H31", "O14–H31"], "free_energy_at_25_C_kJ_per_mol": {"ωB97M-V": -83.6, "PBE0-D3(BJ)": -87.6, "r²SCAN-D4": -96.5, "LC-ωPBE-D3(BJ)": -99.3, "ωB97M-V in C-PCM": -67.2}, "energy_without_thermal_terms_by_ωB97M-V_kJ_per_mol": -164.0, "centre": "Si2", "centre's_charge": 1.72, "centre's_neighbours": [{"atoms": "Si2–N5", "group": "NH₃, which leaves", "length_ang": 1.942, "bond_order": 0.47, "charge": -0.76, "hydrogen_bonds_accepted": 0}, {"atoms": "Si2–N1", "group": "NH₂", "length_ang": 1.771, "bond_order": 0.73, "charge": -1.06, "hydrogen_bonds_accepted": 0, "angle_from_the_leaving_atom": 90}, {"atoms": "Si2–N3", "group": "NH₃", "length_ang": 1.955, "bond_order": 0.47, "charge": -0.76, "hydrogen_bonds_accepted": 0, "angle_from_the_leaving_atom": 90}, {"atoms": "Si2–N4", "group": "NH₃", "length_ang": 1.946, "bond_order": 0.48, "charge": -0.76, "hydrogen_bonds_accepted": 0, "angle_from_the_leaving_atom": 177}, {"atoms": "Si2–O7", "group": "O(P)", "length_ang": 1.752, "bond_order": 0.55, "charge": -1.01, "hydrogen_bonds_accepted": 0, "angle_from_the_leaving_atom": 87}, {"atoms": "Si2–O14", "group": "OH₂", "length_ang": 1.842, "bond_order": 0.47, "charge": -0.77, "hydrogen_bonds_accepted": 0, "angle_from_the_leaving_atom": 90}], "other_changing_bonds": [{"atoms": "F6–H32", "length_ang": 1.053, "bond_order": 0.5}, {"atoms": "O9–H31", "length_ang": 1.241, "bond_order": 0.39}, {"atoms": "O10–H32", "length_ang": 1.335, "bond_order": 0.32}, {"atoms": "O14–H31", "length_ang": 1.185, "bond_order": 0.44}]}, {"from": "intermediate 3", "to": "an adduct", "point": "saddle 10", "what": "Between the two ends of its descents, Si2–F6 breaks.", "unstable_mode_per_cm": "99i", "that_mode_mostly_changes": ["Si2–F6"], "free_energy_at_25_C_kJ_per_mol": {"ωB97M-V": -48.8, "PBE0-D3(BJ)": -48.4, "r²SCAN-D4": -59.1, "LC-ωPBE-D3(BJ)": -55.8, "ωB97M-V in C-PCM": -24.8}, "energy_without_thermal_terms_by_ωB97M-V_kJ_per_mol": -144.6, "centre": "Si2", "centre's_charge": 1.77, "centre's_neighbours": [{"atoms": "Si2–N5", "group": "NH₃, which leaves", "length_ang": 1.967, "bond_order": 0.47, "charge": -0.77, "hydrogen_bonds_accepted": 0}, {"atoms": "Si2–N1", "group": "NH₂", "length_ang": 1.701, "bond_order": 0.85, "charge": -1.04, "hydrogen_bonds_accepted": 0, "angle_from_the_leaving_atom": 92}, {"atoms": "Si2–N3", "group": "NH₃", "length_ang": 1.899, "bond_order": 0.52, "charge": -0.77, "hydrogen_bonds_accepted": 0, "angle_from_the_leaving_atom": 83}, {"atoms": "Si2–N4", "group": "NH₃", "length_ang": 1.897, "bond_order": 0.52, "charge": -0.77, "hydrogen_bonds_accepted": 0, "angle_from_the_leaving_atom": 86}, {"atoms": "Si2–F6", "group": "F", "length_ang": 2.628, "bond_order": 0.09, "charge": -0.68, "hydrogen_bonds_accepted": 2, "angle_from_the_leaving_atom": 97}, {"atoms": "Si2–O14", "group": "OH", "length_ang": 1.691, "bond_order": 0.67, "charge": -0.94, "hydrogen_bonds_accepted": 0, "angle_from_the_leaving_atom": 172}]}, {"from": "an adduct", "to": "an adduct", "point": "saddle 11", "what": "Between the two ends of its descents, Si2–O7 forms and H32 moves from O10 to F6.", "unstable_mode_per_cm": "111i", "that_mode_mostly_changes": ["Si2–O7"], "free_energy_at_25_C_kJ_per_mol": {"ωB97M-V": -43.8, "PBE0-D3(BJ)": -46.2, "r²SCAN-D4": -53.9, "LC-ωPBE-D3(BJ)": -54.3, "ωB97M-V in C-PCM": -30.7}, "energy_without_thermal_terms_by_ωB97M-V_kJ_per_mol": -130.4, "centre": "Si2", "centre's_charge": 1.75, "centre's_neighbours": [{"atoms": "Si2–N5", "group": "NH₃, which leaves", "length_ang": 1.918, "bond_order": 0.5, "charge": -0.76, "hydrogen_bonds_accepted": 0}, {"atoms": "Si2–N1", "group": "NH₂", "length_ang": 1.714, "bond_order": 0.82, "charge": -1.06, "hydrogen_bonds_accepted": 0, "angle_from_the_leaving_atom": 97}, {"atoms": "Si2–N3", "group": "NH₃", "length_ang": 1.902, "bond_order": 0.52, "charge": -0.77, "hydrogen_bonds_accepted": 0, "angle_from_the_leaving_atom": 86}, {"atoms": "Si2–N4", "group": "NH₃", "length_ang": 1.91, "bond_order": 0.52, "charge": -0.77, "hydrogen_bonds_accepted": 0, "angle_from_the_leaving_atom": 165}, {"atoms": "Si2–O7", "group": "O(P)", "length_ang": 2.686, "bond_order": 0.1, "charge": -1.1, "hydrogen_bonds_accepted": 0, "angle_from_the_leaving_atom": 79}, {"atoms": "Si2–O14", "group": "OH", "length_ang": 1.694, "bond_order": 0.68, "charge": -0.89, "hydrogen_bonds_accepted": 1, "angle_from_the_leaving_atom": 86}], "other_changing_bonds": [{"atoms": "F6–H32", "length_ang": 1.268, "bond_order": 0.3}, {"atoms": "O10–H32", "length_ang": 1.109, "bond_order": 0.53}]}], "net_reaction": {"about": "That bond's reaction with the neutral reagent, between separate molecules in the continuum with no explicit water, each at 1 mol/L but for water, which is pure. Against eight measured equilibria, ωB97M-V's net reactions are 28 kJ/mol (109%) too favourable for the four in which HF replaces a borate's OH, and 6 (47%) off on average for the rest. Against the NBS tables (Wagman et al., J. Phys. Chem. Ref. Data 11, Suppl. 2, 1982), ωB97M-V in SMD hydrates a lone HF 14 kJ/mol (43%) too weakly, and a water 4 kJ/mol (16%) too strongly, which by itself makes the side with HF too high.", "smiles": "F + N[Si](N)(N)N >> N + N[Si](N)(N)F", "free_energy_at_25_C_kJ_per_mol": {"ωB97M-V": -97.4, "PBE0-D3(BJ)": -93.3, "r²SCAN-D4": -100.8, "LC-ωPBE-D3(BJ)": -94.6, "CCSD(T)": -95.3, "ωB97M-V in C-PCM": -98.0}, "energy_without_thermal_terms_by_ωB97M-V_kJ_per_mol": -91.0}, "other_saddles_or_held_points": {"about": "These are the structures' own B3LYP-D4 energies, with no thermal terms, above the reactants' complex. None is on the paths above.", "list": [{"between": ["intermediate 5", "an adduct"], "is_a_saddle": true, "energy_kJ_per_mol": -109.6, "changing_bonds_ang": ["N–H 1.28", "O–H 1.06", "O–H 1.44", "O–H 1.24"]}, {"between": ["an adduct", "an adduct"], "is_a_saddle": true, "energy_kJ_per_mol": -69.3, "changing_bonds_ang": ["N–H 1.38", "O–H 1.16"]}, {"between": ["intermediate 4", "intermediate 2"], "is_a_saddle": true, "energy_kJ_per_mol": -50.7, "changing_bonds_ang": ["N–H 1.33", "O–H 1.18"]}, {"between": ["the reactants' complex", "an adduct"], "is_a_saddle": true, "energy_kJ_per_mol": 19.6, "changing_bonds_ang": ["Si–O 2.33", "F–H 1.39", "O–H 1.05"]}]}, "starts_in_the_search": 7871, "doubts": ["Some of these results are doubtful; see the notes after them."], "series": ["Si–NH₂, with NH₂ or OH on the centre, in which what changes is the number of OH groups on the centre", "Si–NH₂, with NH₂ or F on the centre, in which what changes is the number of F groups on the centre", "Si–NH₂, with NH₂ or NHSiH₃ on the centre, in which what changes is the number of NHSiH₃ groups on the centre", "Si(NH₂)₃ bound to N, in which what changes is the group that leaves", "Si(NH₂)₃–NH₂ with each etchant"], "structures_ang": {"the separate cluster": ["N -1.198 -1.166 0.421", "Si 0.000 -0.001 -0.001", "N 0.064 1.573 0.702", "N -0.334 0.322 -1.661", "N 1.466 -0.730 0.536", "H -1.166 -1.616 1.333", "H -2.162 -1.032 0.125", "H -0.646 2.262 0.464", "H 0.356 1.682 1.670", "H -0.529 -0.448 -2.296", "H 0.169 1.063 -2.143", "H 2.333 -0.197 0.517", "H 1.647 -1.711 0.332"], "the reactants' complex": ["N 1.347 -2.119 2.758", "Si 0.555 -1.497 1.398", "N 0.917 0.291 1.514", "N 1.076 -1.785 -0.230", "N -1.077 -1.903 1.456", "F 3.068 1.399 -1.933", "O -1.624 1.586 -2.820", "P -0.397 1.142 -1.929", "O -0.574 1.523 -0.479", "O 0.824 1.741 -2.608", "O -0.394 -0.441 -2.072", "O 3.562 0.728 0.644", "O -2.978 1.062 0.689", "O -3.938 0.835 -1.844", "H 1.225 -3.092 3.031", "H 2.248 -1.758 3.065", "H 0.715 0.684 2.439", "H 0.356 0.826 0.805", "H 2.029 -1.488 -0.454", "H 0.967 -2.750 -0.551", "H -1.589 -1.967 2.333", "H -1.695 -1.795 0.656", "H 0.155 -0.934 -1.371", "H -2.532 1.303 -2.473", "H 1.924 0.492 1.293", "H 2.054 1.539 -2.213", "H 4.066 -0.100 0.631", "H 3.412 0.949 -0.303", "H -2.075 1.254 0.325", "H -3.245 1.873 1.147", "H -4.645 1.474 -2.026", "H -3.738 0.929 -0.877"], "saddle 1": ["N 0.679 -1.502 2.362", "Si -0.566 -0.658 1.626", "N -2.000 -1.202 2.366", "N -0.999 -0.887 -0.120", "N -0.505 1.149 1.920", "F 1.345 0.167 0.435", "O 0.208 2.851 -3.418", "P 0.194 1.659 -2.521", "O 0.641 0.327 -3.347", "O 1.320 1.852 -1.417", "O -1.108 1.248 -1.873", "O 0.766 -2.170 -1.923", "O 3.041 -1.624 -0.426", "O -2.255 2.484 0.209", "H 1.663 -1.353 2.169", "H 0.485 -2.305 2.955", "H -2.070 -1.259 3.380", "H -2.914 -1.040 1.948", "H -1.904 -1.362 -0.219", "H -1.056 -0.008 -0.702", "H -1.183 1.692 1.317", "H 0.432 1.523 1.727", "H 2.453 -0.932 -0.022", "H -0.746 1.367 2.894", "H 1.437 0.459 -3.889", "H 1.323 1.157 -0.672", "H 0.745 -1.374 -2.492", "H -0.302 -1.470 -0.649", "H 3.211 -2.260 0.285", "H 1.632 -2.109 -1.458", "H -1.848 2.137 -0.628", "H -2.117 3.442 0.186"], "intermediate 1": ["N -0.372 1.672 0.971", "Si -1.002 0.973 -0.497", "N -2.361 1.395 -1.430", "N -0.025 -0.497 -1.082", "N -2.075 -0.278 0.548", "F 0.034 1.979 -1.441", "O 2.024 0.860 2.030", "P 2.790 -0.428 1.467", "O 3.750 0.125 0.310", "O 1.760 -1.363 0.858", "O 3.671 -0.972 2.543", "O 2.729 1.591 -1.661", "O -2.157 -2.447 -1.494", "O -0.427 -1.768 2.388", "H -0.051 2.636 0.879", "H 3.186 2.446 -1.676", "H -2.312 2.095 -2.163", "H -0.627 -2.715 2.404", "H 0.518 -0.280 -1.924", "H 0.666 -0.828 -0.359", "H -2.511 -0.993 -0.049", "H -1.525 -0.801 1.262", "H -0.935 1.596 1.818", "H -2.832 0.199 1.048", "H -3.310 1.086 -1.246", "H 0.407 -1.685 1.855", "H 1.777 1.810 -1.579", "H 1.147 1.079 1.577", "H -2.034 -3.380 -1.260", "H -2.570 -2.462 -2.372", "H -0.635 -1.302 -1.314", "H 3.305 0.657 -0.412"], "saddle 2": ["N -0.051 1.132 -1.325", "Si -1.432 1.368 -0.099", "N -0.970 0.574 1.429", "N -2.897 2.106 -0.519", "N -2.119 -0.364 -0.745", "F -0.724 2.822 0.389", "O 0.481 -1.562 -0.970", "P 1.168 -1.877 0.352", "O 2.688 -2.305 0.081", "O 1.264 -0.553 1.204", "O 0.534 -2.993 1.148", "O -1.992 -2.220 1.910", "O 3.997 -0.466 -1.359", "O 2.589 1.480 -0.036", "H -0.323 1.406 -2.276", "H 0.264 0.128 -1.356", "H -0.894 1.232 2.208", "H -1.553 -0.219 1.732", "H -3.059 3.096 -0.362", "H -3.713 1.625 -0.885", "H -1.361 -1.069 -0.794", "H -2.856 -0.747 -0.144", "H 0.783 1.682 -1.069", "H 3.187 -1.656 -0.495", "H -2.519 -0.299 -1.687", "H 0.194 0.014 1.330", "H -2.134 -2.510 2.822", "H -1.086 -2.548 1.675", "H 3.571 0.337 -0.970", "H 3.737 -0.466 -2.293", "H 3.056 2.070 0.575", "H 2.169 0.782 0.528"], "intermediate 2": ["N -0.040 1.142 -1.285", "Si -1.460 1.365 -0.119", "N -1.033 0.561 1.470", "N -2.939 2.080 -0.497", "N -2.101 -0.363 -0.768", "F -0.777 2.799 0.434", "O 0.482 -1.503 -0.953", "P 1.206 -1.838 0.358", "O 2.675 -2.404 -0.019", "O 1.411 -0.556 1.192", "O 0.532 -2.946 1.146", "O -1.948 -2.134 1.905", "O 4.043 -0.497 -1.379", "O 2.606 1.448 -0.070", "H -0.287 1.399 -2.249", "H 0.284 0.130 -1.295", "H -1.092 1.221 2.253", "H -1.577 -0.290 1.722", "H -3.113 3.068 -0.331", "H -3.741 1.596 -0.890", "H -1.325 -1.057 -0.799", "H -2.851 -0.762 -0.193", "H 0.784 1.701 -1.016", "H 3.205 -1.748 -0.550", "H -2.473 -0.300 -1.722", "H -0.021 0.204 1.439", "H -2.081 -2.393 2.829", "H -1.046 -2.483 1.664", "H 3.597 0.297 -0.991", "H 3.811 -0.485 -2.320", "H 3.081 2.023 0.548", "H 2.187 0.727 0.487"], "saddle 3": ["N -1.502 0.444 -2.473", "Si 0.029 1.043 -1.532", "N 0.683 1.336 0.216", "N 1.236 1.446 -2.645", "N 0.520 -0.766 -1.300", "F -0.758 2.506 -1.413", "O 1.452 -2.343 1.999", "P 0.071 -1.716 2.121", "O 0.114 -0.233 2.484", "O -0.678 -2.395 3.410", "O -0.807 -1.981 0.892", "O -1.974 1.411 2.695", "O 2.924 -0.923 0.244", "O -2.156 0.220 0.160", "H -1.370 -0.391 -3.053", "H -1.857 1.184 -3.090", "H 0.331 0.733 1.001", "H 0.523 2.306 0.504", "H 1.318 2.374 -3.049", "H -2.218 0.784 0.960", "H -0.061 -1.287 -0.598", "H 1.491 -0.845 -0.926", "H -2.241 0.240 -1.781", "H 1.951 0.806 -2.976", "H 1.702 1.194 0.219", "H -0.774 -3.358 3.323", "H -1.187 0.797 2.700", "H -1.773 -0.633 0.496", "H 3.661 -1.464 -0.076", "H 2.451 -1.488 0.919", "H -1.598 2.303 2.737", "H 0.498 -1.306 -2.172"], "intermediate 3": ["N 0.799 -1.252 0.540", "Si 0.076 -0.541 -1.113", "N -1.623 -0.960 -0.645", "N -0.464 0.018 -2.929", "N 0.342 -2.372 -1.863", "F 1.684 -0.257 -1.621", "O -0.140 0.209 2.812", "P -1.601 0.562 2.573", "O -1.656 1.728 1.471", "O -2.311 -0.686 1.879", "O -2.407 0.991 3.758", "O 2.088 2.603 0.081", "O 1.861 1.963 2.713", "O -0.098 1.055 -0.509", "H 0.526 -0.670 1.361", "H 0.732 1.577 -0.407", "H 2.941 2.258 -0.223", "H -1.969 -1.866 -0.965", "H -0.846 0.968 -2.884", "H 1.079 1.345 2.776", "H 1.340 -2.587 -1.957", "H -0.062 -3.115 -1.283", "H 0.486 -2.201 0.766", "H -1.189 -0.563 -3.363", "H 0.324 0.054 -3.583", "H -2.007 -0.848 0.886", "H 2.060 2.400 1.053", "H 1.822 -1.280 0.524", "H -2.292 -0.270 -0.996", "H 1.631 2.724 3.267", "H -1.063 1.515 0.678", "H -0.063 -2.503 -2.796"], "saddle 4": ["N 0.974 -0.862 0.432", "Si 0.022 -0.218 -1.099", "N -1.410 -1.085 -0.573", "N -0.815 0.174 -2.813", "N 0.488 -2.969 -2.030", "F 1.436 -0.314 -1.949", "O -0.453 0.171 2.697", "P -1.766 0.894 2.466", "O -1.489 2.175 1.533", "O -2.714 -0.046 1.582", "O -2.537 1.356 3.657", "O 2.169 2.446 0.349", "O 1.877 1.495 2.868", "O -0.068 1.364 -0.592", "H 0.471 -0.608 1.308", "H 0.794 1.784 -0.308", "H 2.978 2.058 -0.017", "H -1.223 -1.994 -0.150", "H -1.768 0.541 -2.717", "H 0.990 1.043 2.856", "H 1.481 -3.186 -2.142", "H 0.060 -3.778 -1.574", "H 1.101 -1.879 0.415", "H -0.875 -0.649 -3.422", "H -0.280 0.881 -3.327", "H -2.244 -0.414 0.761", "H 2.123 2.122 1.288", "H 1.911 -0.453 0.499", "H -2.143 -1.236 -1.266", "H 1.799 2.194 3.534", "H -0.986 1.926 0.708", "H 0.097 -2.934 -2.974"], "the products' complex": ["N 0.734 0.065 -2.308", "Si 0.315 1.612 -1.228", "N -1.311 1.142 -1.090", "N -0.052 3.298 -0.301", "N 0.424 0.702 2.504", "F 0.824 2.542 -2.490", "O 0.426 -2.364 -0.880", "P 1.146 -2.147 0.448", "O 1.807 -3.576 0.891", "O 2.281 -1.135 0.318", "O 0.206 -1.839 1.615", "O 1.491 1.304 -0.111", "O -2.441 -1.407 1.498", "O -2.218 -1.892 -1.274", "H 1.709 0.084 -2.622", "H 0.163 0.038 -3.158", "H 0.328 -0.325 2.239", "H -1.994 1.652 -0.538", "H -0.736 3.885 -0.792", "H -0.409 3.160 0.650", "H -0.498 1.107 2.692", "H 1.017 0.809 3.333", "H -2.500 -1.729 -0.348", "H -1.641 0.204 -1.320", "H 0.597 -0.850 -1.820", "H 0.857 1.181 1.692", "H -1.469 -1.614 1.548", "H 1.853 0.364 -0.019", "H 2.420 -3.927 0.225", "H 0.800 3.860 -0.210", "H -2.873 -2.099 2.020", "H -1.257 -2.103 -1.163"], "held point 1": ["N -1.675 -0.686 1.483", "Si -1.760 0.441 0.196", "N -1.951 -0.509 -1.203", "N -0.193 1.306 0.411", "N -1.603 2.230 -1.927", "F -2.902 1.539 0.491", "O 0.382 -0.689 -2.745", "P 1.740 -0.995 -1.943", "O 1.519 -2.435 -1.286", "O 1.883 0.032 -0.832", "O 2.834 -1.092 -2.953", "O 2.585 -0.594 1.679", "O 0.852 1.033 3.019", "O 0.576 -2.450 1.169", "H -1.439 -0.336 2.413", "H 2.455 -0.353 0.722", "H -2.492 -0.143 -1.984", "H 1.278 1.828 3.372", "H -0.227 2.280 0.098", "H 0.126 1.301 1.412", "H -0.837 2.051 -2.580", "H -2.467 2.147 -2.469", "H -2.437 -1.360 1.566", "H -1.535 3.217 -1.664", "H -2.188 -1.490 -1.040", "H 1.310 -1.913 1.542", "H 3.534 -0.747 1.800", "H -0.429 -0.632 -2.166", "H -0.217 -1.866 1.256", "H 1.589 0.479 2.662", "H 0.591 0.835 -0.129", "H 1.097 -2.432 -0.369"], "saddle 5": ["N -0.152 -1.178 -0.925", "Si -0.193 0.378 -1.869", "N 0.548 1.728 -0.905", "N -1.657 0.717 -2.610", "N 1.060 0.091 -2.986", "F -1.595 0.706 0.088", "O 2.612 0.933 0.673", "P 2.341 -0.171 1.663", "O 3.690 -0.527 2.465", "O 1.738 -1.421 1.056", "O 1.471 0.329 2.885", "O -1.054 -0.036 2.520", "O -0.362 -2.722 2.208", "O -4.093 1.278 -0.366", "H -1.039 -1.320 -0.427", "H -0.001 -1.984 -1.545", "H -0.156 2.141 -0.281", "H 0.916 2.469 -1.515", "H -2.530 0.914 -2.130", "H -1.722 0.753 -3.624", "H 1.490 0.865 -3.490", "H 1.057 -0.748 -3.565", "H -1.279 0.265 1.595", "H 1.363 1.413 -0.292", "H 4.450 -0.702 1.887", "H 0.611 -1.228 -0.188", "H -1.007 -1.018 2.461", "H 0.460 0.228 2.747", "H 0.479 -2.337 1.857", "H -0.119 -3.146 3.045", "H -3.145 1.093 -0.133", "H -4.183 2.240 -0.298"], "intermediate 4": ["N 1.809 2.115 0.461", "Si 0.707 0.660 1.142", "N 1.192 -0.322 -0.210", "N -0.384 -0.777 1.805", "N -0.678 1.712 1.140", "F 1.631 0.607 2.496", "O -0.627 -0.022 -2.221", "P -2.121 -0.161 -1.629", "O -2.419 1.276 -0.979", "O -2.087 -1.197 -0.526", "O -3.065 -0.347 -2.769", "O 0.584 2.615 -2.170", "O 0.946 -3.391 1.603", "O -0.526 -3.396 -0.713", "H 2.795 1.855 0.359", "H 1.794 2.940 1.071", "H 2.053 -0.084 -0.701", "H 1.149 -1.336 -0.106", "H -0.832 -0.567 2.702", "H 0.143 -1.660 1.928", "H -0.533 2.719 1.082", "H -1.789 1.478 -0.223", "H 1.472 2.416 -0.474", "H -1.407 1.532 1.830", "H 0.071 -0.168 -1.501", "H -1.096 -2.581 -0.686", "H 0.065 1.795 -2.298", "H -0.081 3.318 -2.117", "H 1.884 -3.301 1.379", "H 0.479 -3.444 0.732", "H -1.133 -0.981 1.115", "H 0.002 -3.303 -1.520"], "intermediate 5": ["N 0.409 -0.360 -2.450", "Si 0.899 -0.062 -0.609", "N 1.526 -1.880 -0.389", "N 1.470 0.279 1.197", "N 0.365 1.776 -0.784", "F 2.447 0.365 -1.149", "O -0.638 -0.576 -0.123", "P -1.970 -0.112 0.656", "O -1.850 1.408 0.859", "O -3.128 -0.476 -0.269", "O -1.975 -0.885 1.972", "O -0.076 2.367 2.567", "O 0.324 -2.180 2.292", "O -2.420 0.147 -2.767", "H 0.969 0.203 -3.099", "H 0.517 -1.328 -2.766", "H 2.548 -1.955 -0.407", "H 1.177 -2.534 -1.096", "H 1.250 -0.531 1.801", "H 2.478 0.445 1.262", "H 1.071 2.430 -0.431", "H 0.166 2.071 -1.744", "H -0.595 -0.127 -2.612", "H -0.509 1.913 -0.229", "H 1.200 -2.255 0.517", "H -2.650 1.078 -2.903", "H -0.258 2.056 3.466", "H -0.825 2.009 2.006", "H -0.576 -1.738 2.235", "H 0.385 -2.566 3.177", "H 1.005 1.084 1.660", "H -2.735 -0.066 -1.840"], "saddle 6": ["N 0.748 -0.036 1.354", "Si -0.959 0.772 1.509", "N -1.259 0.268 3.099", "N -1.603 -0.516 0.302", "N -0.091 2.454 1.527", "F -2.365 1.624 1.228", "O 0.431 0.880 -3.310", "P 0.805 1.260 -1.889", "O 1.729 2.617 -1.964", "O 1.745 0.266 -1.198", "O -0.402 1.585 -1.011", "O 0.042 -2.843 0.717", "O 1.390 -2.338 -1.571", "O -0.698 -1.614 -3.370", "H 0.691 -1.055 1.493", "H -0.675 3.168 1.975", "H -2.112 0.508 3.594", "H -0.625 -0.297 3.655", "H -1.440 -0.160 -0.650", "H -1.148 -1.447 0.387", "H 0.828 2.485 1.982", "H 0.031 2.715 0.535", "H -2.613 -0.649 0.414", "H 2.227 -2.754 -1.825", "H 1.274 3.350 -2.408", "H -0.324 -3.737 0.770", "H 1.417 0.312 2.048", "H -0.352 -0.686 -3.403", "H 0.570 -2.808 -0.122", "H 1.584 -1.360 -1.463", "H -0.034 -2.061 -2.807", "H 1.190 0.097 0.402"], "saddle 7": ["N -0.024 -0.950 1.823", "Si -0.139 -0.551 -0.040", "N -2.027 -0.448 0.172", "N 0.054 -2.165 -0.588", "N -0.376 0.239 -1.762", "F -0.826 1.700 0.885", "O 1.360 0.213 0.038", "P 2.297 1.371 0.593", "O 2.479 2.402 -0.489", "O 3.544 0.746 1.160", "O 1.460 1.979 1.816", "O -0.115 3.169 -1.220", "O -3.011 -0.794 -2.552", "O 2.745 -1.493 2.484", "H 0.952 -1.213 2.079", "H -0.265 -0.135 2.397", "H -2.533 -0.607 -0.717", "H -2.271 0.487 0.524", "H 0.478 -2.863 0.019", "H 0.296 -2.353 -1.558", "H 0.439 0.021 -2.344", "H -1.214 -0.076 -2.276", "H -0.633 -1.716 2.131", "H -0.405 1.273 -1.709", "H -2.394 -1.138 0.836", "H 0.479 2.003 1.562", "H -0.510 2.795 -0.398", "H 0.848 3.013 -1.073", "H -3.171 -1.688 -2.892", "H -3.727 -0.250 -2.916", "H 3.093 -2.264 2.011", "H 3.120 -0.707 2.006"], "saddle 8": ["N 2.129 -1.107 1.421", "Si 0.641 -0.442 0.971", "N -0.663 -1.800 0.747", "N 0.675 1.438 1.093", "N -0.002 -0.375 2.821", "F 0.964 2.768 -1.244", "O 0.891 -0.376 -0.699", "P 0.127 -0.370 -2.098", "O -0.581 1.061 -2.131", "O -0.963 -1.415 -2.060", "O 1.163 -0.489 -3.176", "O -3.462 -1.109 -1.027", "O 2.946 1.668 -2.681", "O -1.946 0.765 0.394", "H 2.428 -1.289 2.374", "H -1.640 1.151 -0.449", "H -0.882 -1.916 -0.263", "H -1.558 -1.656 1.225", "H 1.419 1.736 1.736", "H 0.859 1.923 0.175", "H -0.948 0.017 2.907", "H -0.036 -1.303 3.260", "H 0.600 0.197 3.427", "H -0.197 1.844 1.451", "H 2.440 0.869 -2.942", "H -4.069 -0.682 -1.649", "H -2.608 -1.207 -1.519", "H 2.844 -1.320 0.733", "H -0.287 -2.695 1.085", "H 2.293 2.158 -2.126", "H -2.627 0.128 0.080", "H 0.049 1.828 -1.837"], "saddle 9": ["N 1.467 -1.981 -1.302", "Si 0.303 -0.949 -0.456", "N -0.501 -0.291 -2.111", "N 1.506 0.576 -0.562", "N -0.972 -2.413 -0.412", "F -3.869 1.947 0.490", "O -0.915 0.004 0.367", "P -0.831 1.111 1.499", "O 0.160 0.502 2.545", "O -2.238 1.247 2.086", "O -0.301 2.392 0.889", "O -1.746 2.451 -1.495", "O 2.824 1.305 2.079", "O 0.882 -1.383 1.238", "H 1.449 -2.977 -1.088", "H 1.799 -1.685 1.320", "H 0.194 -0.208 -2.859", "H -0.949 0.634 -1.984", "H 2.027 0.620 -1.443", "H 0.999 1.467 -0.452", "H -0.955 -3.005 -1.248", "H -1.934 -2.080 -0.294", "H -0.781 -3.027 0.386", "H 2.203 0.586 0.199", "H 1.907 1.109 2.370", "H -2.610 2.278 -1.079", "H -1.152 2.536 -0.711", "H 2.443 -1.688 -1.311", "H -1.229 -0.909 -2.485", "H 3.380 0.712 2.607", "H 0.602 -0.527 2.009", "H -3.162 1.645 1.209"], "saddle 10": ["N -2.423 2.223 -0.714", "Si -1.381 1.095 0.016", "N -1.653 -0.653 -0.675", "N -0.049 1.968 1.047", "N -0.105 1.221 -1.475", "F -0.021 -0.630 1.461", "O 2.212 -1.012 0.432", "P 2.047 -1.948 -0.865", "O 1.665 -3.392 -0.276", "O 0.883 -1.422 -1.677", "O 3.379 -2.066 -1.530", "O -0.537 -3.166 1.241", "O 2.648 1.702 0.036", "O -2.336 0.800 1.381", "H -3.283 2.518 -0.262", "H 0.827 -3.389 0.273", "H -2.110 -1.263 0.008", "H -2.272 -0.612 -1.494", "H -0.027 1.576 1.993", "H 0.931 1.932 0.697", "H -0.610 1.207 -2.368", "H 1.314 -0.832 0.894", "H -2.244 2.720 -1.580", "H -0.298 2.961 1.135", "H 3.337 2.028 0.634", "H 0.542 0.408 -1.520", "H -1.929 0.159 1.983", "H -0.443 -3.612 2.096", "H -0.774 -1.125 -0.982", "H 2.651 0.724 0.149", "H -0.401 -2.196 1.427", "H 0.460 2.076 -1.484"], "saddle 11": ["N 1.683 -2.289 -1.570", "Si 0.793 -1.427 -0.386", "N -0.747 -0.894 -1.368", "N 1.540 0.298 -0.727", "N -0.271 -2.900 0.229", "F -2.818 3.141 1.538", "O -1.042 -0.166 1.117", "P -0.458 0.835 2.084", "O 0.249 0.020 3.289", "O -1.550 1.633 2.867", "O 0.563 1.767 1.448", "O -0.830 3.425 -0.238", "O -0.539 1.769 -2.371", "O 1.497 -1.452 1.154", "H 1.760 -3.303 -1.531", "H 2.327 -0.965 1.257", "H -1.579 -0.865 -0.771", "H -0.915 -1.551 -2.138", "H 1.304 0.717 -1.633", "H 1.217 0.965 0.017", "H -0.800 -3.393 -0.499", "H -0.950 -2.563 0.923", "H 0.308 -3.600 0.703", "H 2.564 0.278 -0.671", "H -0.737 2.404 -1.631", "H -1.661 3.402 0.299", "H -0.213 2.902 0.332", "H 2.515 -1.884 -1.993", "H -0.693 0.058 -1.792", "H -1.160 1.991 -3.080", "H 0.789 -0.692 2.888", "H -2.148 2.339 2.255"]}, "notes_on_the_results": {"doubts": ["A side branch leads to intermediate 5, with another of the molecules bound to the centre. By a scan on the learned potential, with ωB97M-V's energy at its top, breaking the named bond from there, or one like it, is easier than returning to the path. That rival reaction may well be the main one, and the barrier leaves its branch out."]}, "run_times": ["search by a learned potential (OrbMol-v2) plus a model of solvation (32 atoms): 920 s on 32 vCPUs (AMD EPYC).", "convergence of saddles, with the descents to their ends, by B3LYP-D4 in C-PCM water, in PySCF, 15 runs (32 atoms): 415 to 1,395 s each on 16 vCPUs (AMD EPYC, Intel Xeon).", "relaxation of the lowest candidates by B3LYP-D4 in C-PCM water, in PySCF, 9 runs (32 atoms): 62 to 891 s each on 16 vCPUs (AMD EPYC, Intel Xeon).", "vibrations by B3LYP-D4 in C-PCM water, in PySCF, 20 runs (32 atoms): 786 to 1,284 s each on 32 vCPUs (AMD EPYC, Intel Xeon).", "def2-TZVPD single points in PySCF, in four functionals in SMD water, and in ωB97M-V also in C-PCM and a vacuum, 21 runs (32 atoms): 745 to 1,345 s each on 8 vCPUs (AMD EPYC, Intel Xeon).", "search by a learned potential (OrbMol-v2) plus a model of solvation, 5 runs (11 to 32 atoms): 122 to 882 s each on 16 vCPUs (AMD EPYC, Intel Xeon).", "relaxed scan of a bond by B3LYP-D4 in C-PCM water, in PySCF (32 atoms): 317 s on 16 vCPUs (AMD EPYC).", "relaxation of the lowest candidates by B3LYP-D4 in C-PCM water, in PySCF, 4 runs (2 to 13 atoms): 12 to 100 s each on 4 vCPUs (AMD EPYC, Intel Xeon).", "vibrations by B3LYP-D4 in C-PCM water, in PySCF, 4 runs (2 to 13 atoms): 7 to 189 s each on 4 vCPUs (AMD EPYC).", "relaxation of the lowest candidates by B3LYP-D4 in C-PCM water, in PySCF, 2 runs (19 atoms): 194 to 320 s each on 8 vCPUs (AMD EPYC, Intel Xeon).", "vibrations by B3LYP-D4 in C-PCM water, in PySCF, 2 runs (19 atoms): 299 to 307 s each on 16 vCPUs (AMD EPYC, Intel Xeon).", "def2-TZVPD single points in PySCF, in four functionals in SMD water, and in ωB97M-V also in C-PCM and a vacuum, 6 runs (2 to 19 atoms): 11 to 429 s each on 4 vCPUs (AMD EPYC).", "search by a learned potential (OrbMol-v2) plus a model of solvation, 2 runs (2 to 4 atoms): 11 to 14 s each on 4 vCPUs (AMD EPYC)."]}